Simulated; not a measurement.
{"material": "amorphous Zr₆₅Hf₂₂Al₁₃ oxide", "family": "optical oxide films and glasses", "design": {"base": "Zr", "second": "Hf", "second_percent": 22, "third": "Al", "third_percent": 13, "fourth": null, "fourth_percent": 0}, "nominal_atomic_percent": {"Al": 4.43, "Hf": 7.5, "O": 65.93, "Zr": 22.15}, "method": "One cell of this glass, which learned potentials quenched from the melt and DFT then relaxed. One cell's values scatter about the glass's. Springs kept the hot anions from pairing. So fast a quench leaves more disorder than a real glass has, and the composition may really crystallise or unmix. VASP then calculated the cells in r²SCAN+rVV10 at one k-point, without spin. A cell counts as relaxed if no force is over 0.15 eV/Å. A learned potential proposes how the ions follow a strain or a field, and directions in which it slides are pinned. That can leave one cell's modulus a fifth too high. The moduli are Voigt's averages, an upper bound. Neighbours are counted within 1.32 times the cation's usual distance to its three nearest anions, and their means are over the cations. The mean bond length averages each kind of bond's median. The formation energy is from the elements' crystals and molecules, whose runs had their own cutoff and k-meshes, with no correction. The electrons' responses are plain r²SCAN's. The spectrum is of independent electrons on a finer mesh, with the empty bands raised by HSE06's shift. Tauc's line is fitted where α is 30,000 to 200,000 per cm, and no gap is given where it ends well below the cells' lowest transitions. The index is at 633 nm, from ε∞ in a finite field, with that spectrum's dispersion.", "check_against_measurements": {"summary": "Against measurements on dense films and bulk glasses of oxides and oxynitrides, this method's mean error, and its root-mean-square error in a change, were: density 1% low and 5% (45 cases); Young's modulus 18% low and 21% (29 cases); index 1% high and 3% (34 cases); dielectric constant κ 3% low and 37% (76 cases); Tauc gap 13% low and 23% (31 cases, and 1 with no value). Over amorphous materials of all sorts, they were 1% high and 2% for 50 bond lengths, and 1% high and 13% for 53 coordination numbers. No formation energy or thermal conductivity was compared.", "properties": {"density": {"bar": "met", "least_change_taken_as_resolved": "12%"}, "Young's modulus": {"bar": "missed, with an error in a change of 21% (23% among films), against a bar of 11% and 64% for predicting no change", "least_change_taken_as_resolved": "26%"}, "refractive index": {"bar": "missed, with an error in a change of 4.1% among films, against a bar of 3.5% and 19% for predicting no change", "least_change_taken_as_resolved": "7%"}, "dielectric constant κ": {"bar": "missed, with an error in a change of 37% (45% among films), against a bar of 15% and 90% for predicting no change", "least_change_taken_as_resolved": "57%"}, "Tauc gap": {"bar": "missed, with an error in a change of 23%, against a bar of 9% and 39% for predicting no change", "least_change_taken_as_resolved": "26%"}, "mean bond length": {"bar": "missed, with an error in a change of 2.7% among films, against a bar of 2% and 22% for predicting no change", "least_change_taken_as_resolved": "4%"}, "mean coordination number": {"bar": "missed, with an error in a change of 13% (15% among films), against a bar of 10% and 69% for predicting no change", "least_change_taken_as_resolved": "17%"}}}, "known_limit": "In the comparison with measurements, five of nine films with much La or Zr had a calculated κ of 1.6 to 1.8 times the measured one, though two of LaLuO₃ had a third too little. So a rise in κ that comes from adding either may not be real.", "atoms_in_the_cell": {"Al": 4, "Hf": 8, "O": 66, "Zr": 22}, "density_g_per_cm3": 6.154, "youngs_modulus_gpa": 142.706, "mean_coordination": 6.206, "mean_bond_length_angstrom": 2.091, "formation_energy_ev_per_atom": -3.62, "static_dielectric_constant": 19.076, "refractive_index": 2.102, "tauc_gap_ev": 5.294, "bulk_modulus_gpa": 117.284, "shear_modulus_gpa": 55.005, "electronic_dielectric_constant": 4.281, "hse06_gap_between_levels_at_gamma_ev": 5.03, "failures": [], "structure_from_the_learned_potential": {"cubic_cell_side_angstrom": 10.751, "positions_angstrom": {"Al": [[9.319, 5.507, 4.698], [9.297, 10.301, 3.373], [7.942, 7.756, 9.08], [9.632, 4.377, 0.317]], "Hf": [[4.878, 8.161, 9.217], [2.326, 7.636, 7.222], [1.977, 2.721, 0.945], [1.065, 10.457, 1.694], [8.987, 4.636, 8.076], [5.476, 5.464, 7.563], [0.65, 2.478, 8.567], [0.84, 6.072, 2.109]], "O": [[8.888, 3.025, 1.345], [5.565, 8.561, 4.108], [0.553, 0.751, 6.959], [6.565, 0.773, 1.692], [0.138, 4.979, 3.843], [8.225, 8.149, 7.166], [4.721, 6.8, 10.732], [5.287, 6.578, 2.598], [7.836, 0.992, 9.897], [5.386, 9.004, 1.527], [2.416, 10.581, 5.065], [4.509, 3.736, 7.123], [5.305, 4.379, 9.489], [2.58, 3.183, 4.702], [9.183, 9.914, 5.422], [3.997, 6.737, 8.067], [9.32, 6.485, 8.83], [0.313, 10.072, 3.546], [0.479, 4.045, 1.453], [10.159, 6.12, 0.618], [7.191, 4.326, 7.046], [2.617, 6.006, 5.796], [9.09, 0.06, 7.915], [2.618, 0.719, 0.612], [0.22, 2.556, 5.036], [3.422, 3.391, 1.977], [7.42, 7.616, 0.163], [5.813, 6.81, 6.032], [2.752, 1.213, 8.209], [4.377, 1.464, 5.588], [8.003, 9.106, 3.339], [1.302, 6.467, 8.471], [9.402, 8.804, 9.443], [4.949, 4.727, 4.403], [0.409, 0.993, 9.938], [0.088, 7.533, 3.124], [5.036, 1.689, 10.572], [3.723, 9.321, 10.532], [0.844, 9.335, 0.027], [1.704, 3.392, 7.154], [7.62, 5.877, 1.86], [8.531, 4.057, 4.039], [0.81, 1.652, 2.254], [2.332, 3.201, 9.81], [9.62, 10.477, 1.485], [6.115, 3.901, 1.477], [2.622, 9.307, 2.403], [9.663, 2.783, 7.482], [6.237, 2.718, 4.094], [9.114, 1.261, 3.819], [7.975, 6.616, 4.426], [0.656, 8.109, 5.955], [10.436, 3.955, 9.529], [8.024, 4.427, 10.061], [2.659, 6.79, 3.145], [1.011, 9.0, 8.326], [3.349, 8.368, 5.351], [6.575, 9.224, 8.975], [7.583, 1.432, 6.295], [5.693, 1.624, 7.993], [10.039, 5.255, 6.298], [3.506, 9.202, 8.05], [1.921, 6.918, 0.594], [4.29, 0.66, 3.133], [6.075, 9.942, 6.23], [6.558, 6.602, 8.84]], "Zr": [[6.972, 7.875, 2.127], [1.506, 8.564, 4.164], [6.088, 2.7, 6.164], [6.733, 4.694, 3.267], [4.446, 10.174, 4.902], [4.388, 6.715, 4.539], [3.655, 7.665, 1.468], [10.107, 2.898, 3.109], [0.274, 7.323, 9.886], [4.231, 2.722, 3.669], [4.682, 0.123, 1.213], [10.004, 9.133, 7.157], [9.578, 1.314, 5.95], [2.236, 1.557, 6.04], [7.033, 2.238, 0.594], [2.262, 10.281, 9.365], [7.018, 0.158, 7.913], [6.479, 5.57, 0.068], [1.26, 4.567, 5.633], [9.491, 10.643, 10.239], [4.215, 2.751, 8.987], [7.292, 8.408, 5.333]]}}, "structure_relaxed_by_dft": {"cubic_cell_side_angstrom": 10.746, "positions_angstrom": {"Al": [[9.303, 5.511, 4.696], [9.288, 10.294, 3.378], [7.936, 7.754, 9.077], [9.616, 4.382, 0.318]], "Hf": [[4.885, 8.161, 9.213], [2.335, 7.642, 7.215], [1.959, 2.706, 0.941], [1.056, 10.448, 1.696], [8.982, 4.623, 8.07], [5.461, 5.456, 7.572], [0.655, 2.475, 8.566], [0.848, 6.073, 2.105]], "O": [[8.882, 3.025, 1.338], [5.547, 8.543, 4.105], [0.574, 0.775, 6.97], [6.565, 0.767, 1.69], [0.129, 5.015, 3.844], [8.203, 8.144, 7.167], [4.718, 6.792, 10.723], [5.309, 6.556, 2.598], [7.837, 0.992, 9.881], [5.393, 8.988, 1.536], [2.411, 10.584, 5.067], [4.502, 3.731, 7.12], [5.298, 4.382, 9.484], [2.572, 3.192, 4.692], [9.188, 9.913, 5.424], [3.993, 6.738, 8.068], [9.313, 6.477, 8.823], [0.314, 10.079, 3.557], [0.482, 4.046, 1.467], [10.156, 6.114, 0.62], [7.182, 4.322, 7.049], [2.629, 6.003, 5.787], [9.11, 0.053, 7.92], [2.612, 0.71, 0.613], [0.21, 2.59, 5.037], [3.411, 3.377, 1.968], [7.423, 7.611, 0.159], [5.799, 6.797, 6.032], [2.758, 1.215, 8.209], [4.381, 1.473, 5.581], [7.989, 9.106, 3.36], [1.302, 6.465, 8.451], [9.403, 8.786, 9.441], [4.927, 4.709, 4.393], [0.409, 1.007, 9.956], [0.096, 7.564, 3.081], [5.032, 1.684, 10.568], [3.73, 9.312, 10.529], [0.836, 9.339, 0.014], [1.701, 3.397, 7.151], [7.634, 5.853, 1.844], [8.527, 4.059, 4.039], [0.798, 1.643, 2.25], [2.325, 3.193, 9.803], [9.61, 10.456, 1.491], [6.107, 3.89, 1.481], [2.627, 9.305, 2.401], [9.658, 2.781, 7.48], [6.24, 2.717, 4.093], [9.117, 1.26, 3.822], [7.948, 6.604, 4.408], [0.653, 8.093, 5.941], [10.426, 3.955, 9.531], [8.008, 4.42, 10.047], [2.662, 6.773, 3.134], [1.015, 9.001, 8.303], [3.344, 8.369, 5.356], [6.581, 9.224, 8.971], [7.593, 1.429, 6.296], [5.696, 1.624, 7.995], [10.015, 5.254, 6.298], [3.514, 9.204, 8.05], [1.921, 6.932, 0.584], [4.291, 0.659, 3.13], [6.072, 9.94, 6.223], [6.544, 6.614, 8.836]], "Zr": [[6.994, 7.859, 2.13], [1.507, 8.571, 4.158], [6.093, 2.697, 6.164], [6.732, 4.694, 3.265], [4.443, 10.168, 4.892], [4.372, 6.699, 4.537], [3.663, 7.657, 1.464], [10.095, 2.897, 3.108], [0.274, 7.314, 9.88], [4.228, 2.731, 3.664], [4.676, 0.11, 1.217], [9.996, 9.101, 7.143], [9.591, 1.313, 5.954], [2.259, 1.571, 6.046], [7.024, 2.232, 0.583], [2.261, 10.275, 9.36], [7.032, 0.166, 7.912], [6.467, 5.565, 0.075], [1.248, 4.57, 5.63], [9.494, 10.629, 10.232], [4.212, 2.749, 8.985], [7.262, 8.396, 5.335]]}}, "run_times": ["melt and quench on the learned potential PET-MAD-S 1.6 (with VASP's single points, to correct its pressure), 6 runs (97 to 102 atoms): 3,889 to 7,579 s each on 4 vCPUs (AMD EPYC, Intel Xeon).", "r²SCAN+rVV10 relaxation in VASP, 6 runs (97 to 102 atoms): 252 to 654 s each on 16 vCPUs (AMD EPYC, Intel Xeon).", "r²SCAN response to a field in VASP, 4 runs (97 to 102 atoms): 1,072 to 1,877 s each on 16 vCPUs (AMD EPYC, Intel Xeon).", "r²SCAN+rVV10 force constants in VASP, 4 runs (97 to 102 atoms): 568 to 700 s each on 16 vCPUs (AMD EPYC, Intel Xeon).", "r²SCAN+rVV10 elastic constants in VASP, 6 runs (97 to 102 atoms): 718 to 1,230 s each on 16 vCPUs (AMD EPYC, Intel Xeon).", "HSE06 levels in VASP, 4 runs (97 to 102 atoms): 240 to 299 s each on 16 vCPUs (AMD EPYC).", "r²SCAN optical spectrum in VASP, 4 runs (97 to 102 atoms): 799 to 1,360 s each on 16 vCPUs (AMD EPYC)."]}